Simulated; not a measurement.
{"formula": "Ca2AlMoO5", "space_group": "Cc", "property": "electric field gradients and quadrupole couplings", "method": {"name": "r²SCAN+U (U = 2.7 eV on Mo)", "program": "dft", "known_error": "In our tests on 74 crystals, none a known magnet or with a U, 83 quadrupole couplings lay typically 10% from the measured ones, but small ones can be far off, and in four salts with nearly degenerate d orbitals Fe's Mössbauer splittings were mostly 1.6 to 3 times too large."}, "notes": ["The gradients are for atoms at rest. Vzz is the tensor's principal value of largest size. A coupling is the size of eQVzz/h, for the isotope's tabulated quadrupole moment Q (Stone, IAEA, INDC(NDS)-0833, 2021). A site's number counts its element's sites in the structure's order.", "The gradients are those of the magnetic state, whose order, uneven filling of the orbitals or slight distortion can give a site a gradient or an asymmetry that the structure's symmetry forbids. Where it makes a site's atoms differ, the largest is given. An NQR line leaves out the hyperfine field of that order, which would split it.", "The remaining notes are on the crystal's structure and ground state.", "The gap in r²SCAN+U may be too narrow, but a U on Mo or W can also open a gap in a crystal that is really a metal.", "r²SCAN+U can choose the wrong magnetic order, or give one to a crystal that really has none."], "caution": "Some of these results are doubtful; see the notes after them.", "values": {"sites": {"Ca1": {"Vzz_1e21_V_per_m2": 3.44, "asymmetry": 0.83, "isotope": "43Ca", "quadrupole_coupling_size_MHz": 3.39, "highest_NQR_line_MHz": 0.673}, "Ca2": {"Vzz_1e21_V_per_m2": -3.62, "asymmetry": 0.81, "isotope": "43Ca", "quadrupole_coupling_size_MHz": 3.57, "highest_NQR_line_MHz": 0.711}, "Al": {"Vzz_1e21_V_per_m2": -2.15, "asymmetry": 0.46, "Vzz_axis": "at 34° to its shortest bond (to O)", "isotope": "27Al", "quadrupole_coupling_size_MHz": 7.6, "highest_NQR_line_MHz": 2.2}, "Mo": {"Vzz_1e21_V_per_m2": 9.81, "asymmetry": 0.26, "isotope": "95Mo", "quadrupole_coupling_size_MHz": 5.22, "highest_NQR_line_MHz": 1.54}, "O1": {"Vzz_1e21_V_per_m2": 4.29, "asymmetry": 0.28, "isotope": "17O", "quadrupole_coupling_size_MHz": 2.66, "highest_NQR_line_MHz": 0.785}, "O2": {"Vzz_1e21_V_per_m2": 4.45, "asymmetry": 0.2, "isotope": "17O", "quadrupole_coupling_size_MHz": 2.75, "highest_NQR_line_MHz": 0.819}, "O3": {"Vzz_1e21_V_per_m2": 3.76, "asymmetry": 0.41, "isotope": "17O", "quadrupole_coupling_size_MHz": 2.33, "highest_NQR_line_MHz": 0.677}, "O4": {"Vzz_1e21_V_per_m2": 4.02, "asymmetry": 0.62, "isotope": "17O", "quadrupole_coupling_size_MHz": 2.49, "highest_NQR_line_MHz": 0.701}, "O5": {"Vzz_1e21_V_per_m2": 3.84, "asymmetry": 0.19, "isotope": "17O", "quadrupole_coupling_size_MHz": 2.38, "highest_NQR_line_MHz": 0.708}}}, "structure": {"cell": {"a": 15.267, "b": 5.768, "c": 5.623, "beta": 110.55}, "sites": [["Ca", "4a", 0, 0.2185, 0], ["Ca", "4a", 0.2289, 0.2735, 0.1368], ["Al", "4a", 0.361, 0.1756, 0.7741], ["Mo", "4a", 0.1134, 0.2518, 0.5696], ["O", "4a", 0.0904, 0.4465, 0.8533], ["O", "4a", 0.1356, 0.0514, 0.2872], ["O", "4a", 0.2621, 0.3399, 0.7515], ["O", "4a", 0.3588, 0.0733, 0.4658], ["O", "4a", 0.465, 0.3337, 0.8897]], "relaxed_in": "r²SCAN+U (U = 2.7 eV on Mo)", "starting_structure": "a calculated one from the Materials Project"}, "ground_state": {"method": "r²SCAN+U", "program": "dft", "energy_above_hull_meV_per_atom": 26, "magnetic_order": "antiferromagnetic"}, "notes_on_the_results": {"notes": ["By Löwdin's projections, Al's p orbital along the axis of Vzz holds 0.45 electrons, and the two across it 0.42 each on average. These counts move charge from anions to cations, so they compare only between sites with like neighbours, and to about 0.03 electron. In our tests an imbalance of under 0.2 electron followed the gradient poorly.", "Where the asymmetry is near 1, Vzz's sign and axis say little."]}, "run_times": {"this_property": ["r²SCAN+U single point with electric field gradients (18 atoms, 160 k-points, spin-polarised): 80 s on 16 vCPUs (Intel Xeon).", "r²SCAN+U single point (18 atoms, 160 k-points, spin-polarised): 63 s on 16 vCPUs (AMD EPYC).", "Together these used 38 vCPU-minutes."]}}